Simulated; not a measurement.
{"material": "amorphous Y₀.₆Ca₀.₄O₁.₃ on GaN", "family": "amorphous insulators on GaN and silicon carbide", "design": {"channel": "GaN", "host": "Y", "guest": "Ca", "share": 0.4, "nitrogen": 0}, "what": "one cell of amorphous Y₀.₆Ca₀.₄O₁.₃", "formula": "Ca17Y26O56", "method": "Quenched from the melt with the learned potential PET-MAD, which also gave the vibrations, and relaxed with its cell in r²SCAN (our DFT code). The gap with vibrations is from one snapshot, so its difference from the gap at rest is noisy. A gap is at Γ. It passes over one filled level for every 20 anions, and up to as many empty ones that are spread over fewer than ten atoms. The optical permittivity is from r²SCAN in VASP.", "check_against_measurements": {"summary": "Barriers for holes were compared with 18 photoemission values from three groups, mostly of simple oxides on GaN. A change of insulator within one group's values was 0.63 eV off, against 1.03 eV for predicting no change, but among the metal oxides alone it was hardly better than predicting no change. Barriers for electrons failed the same check (1.6 eV off, no better than no change), and oxynitrides, the interface's own dipole and the other properties are unchecked.", "properties": {"barrier for holes": {"bar": "missed, with an error in a change of 0.63 eV, where 0.5 was allowed and predicting no change gives 1.03", "least_change_taken_as_resolved": "0.65 eV"}}, "failed": {"barrier for electrons": "an error in a change of 1.63 eV, against a bar of 0.50 and 1.60 for predicting no change"}}, "known_limit": "Against 12 measured cases on GaN and SiC, ten of this method's conduction edges were within about 0.8 eV, as often high as low. MgO's was about 3 eV too low, and that of an oxide of Al and Ti 1.5 eV too high. So a change in the barrier for electrons between insulators was no better than predicting none.", "caveats": ["By our own rule, a cell is partly crystallised if its cations' strongest Bragg peak is over half a perfect crystal's. Glassy ones have 0.15 to 0.4 of it, and some lie between.", "The hybrid's gaps of these glasses can miss those of real films by about 2 eV either way. Silica's is 9.9 eV against a measured 8.9 (Afanas'ev and Stesmans, 2000), and MgO's barriers on GaN are 2.3 eV for holes and 0.1 for electrons, against a measured 1.2 and 2.8 (Supardan and colleagues, 2019)."], "quench_ps": 14.7, "partly_crystallised": true, "density_g_cm3": 4.189, "optical_permittivity_zz": 3.602, "gap_ev": {"r2scan": 3.526, "hse06": 4.503, "dielectric_dependent_pbe0": 5.469, "dielectric_dependent_pbe0_with_vibrations": 5.099}, "cations": {"Ca": {"anions_around": 5.176, "median_bond_angstrom": 2.321}, "Y": {"anions_around": 5.923, "median_bond_angstrom": 2.283}}, "largest_force_left_ev_angstrom": 0.039, "structure_from_learned_potential": {"lattice_angstrom": [[11.569, 0.0, 0.0], [0.0, 11.569, 0.0], [0.0, 0.0, 11.569]], "sites_fractional": [["Ca", 0.255, 0.041, 0.6421], ["O", 0.3461, 0.7357, 0.493], ["O", 0.9131, 0.1255, 0.6155], ["Y", 0.6293, 0.7371, 0.8053], ["Ca", 0.8322, 0.4828, 0.781], ["Y", 0.1116, 0.3553, 0.4196], ["Y", 0.2616, 0.7829, 0.8018], ["Y", 0.5245, 0.1909, 0.0862], ["O", 0.7288, 0.405, 0.4063], ["O", 0.9827, 0.3941, 0.5767], ["O", 0.3818, 0.0786, 0.9896], ["Y", 0.545, 0.3438, 0.3527], ["O", 0.3703, 0.9068, 0.7326], ["Y", 0.5611, 0.2959, 0.7958], ["O", 0.5853, 0.9779, 0.6766], ["Y", 0.9583, 0.8102, 0.2805], ["Y", 0.4776, 0.8549, 0.5707], ["O", 0.2104, 0.5104, 0.0275], ["Ca", 0.623, 0.6499, 0.3322], ["Y", 0.0335, 0.2427, 0.6989], ["O", 0.0712, 0.9732, 0.2999], ["O", 0.8235, 0.6803, 0.3781], ["Y", 0.8262, 0.3312, 0.2387], ["O", 0.1368, 0.1037, 0.7913], ["Y", 0.3125, 0.1468, 0.3684], ["Ca", 0.3147, 0.3159, 0.6252], ["Y", 0.227, 0.8616, 0.3961], ["O", 0.4102, 0.3346, 0.9756], ["Y", 0.7689, 0.797, 0.5247], ["Ca", 0.0493, 0.5398, 0.2023], ["Ca", 0.6222, 0.4996, 0.0263], ["O", 0.6706, 0.2296, 0.6629], ["Y", 0.8663, 0.5203, 0.4714], ["O", 0.2017, 0.4524, 0.2781], ["Ca", 0.2838, 0.5889, 0.3721], ["Ca", 0.791, 0.2434, 0.5125], ["O", 0.4488, 0.4302, 0.7183], ["Ca", 0.058, 0.4091, 0.9464], ["O", 0.6195, 0.6564, 0.1441], ["O", 0.7792, 0.8441, 0.7059], ["Ca", 0.7641, 0.0493, 0.7198], ["O", 0.1482, 0.2494, 0.0396], ["O", 0.6937, 0.3875, 0.8879], ["O", 0.8598, 0.6291, 0.6279], ["O", 0.856, 0.0872, 0.889], ["Y", 0.7745, 0.048, 0.2892], ["Y", 0.2659, 0.2014, 0.8942], ["O", 0.1664, 0.224, 0.2809], ["O", 0.9757, 0.696, 0.1275], ["O", 0.1307, 0.7153, 0.3244], ["Y", 0.8136, 0.259, 0.9611], ["Y", 0.745, 0.9853, 0.0167], ["Y", 0.4216, 0.5703, 0.5908], ["O", 0.6458, 0.1453, 0.3984], ["O", 0.3918, 0.0081, 0.4876], ["Y", 0.3483, 0.497, 0.8798], ["Ca", 0.7984, 0.723, 0.0655], ["O", 0.2854, 0.6125, 0.7379], ["O", 0.0934, 0.0021, 0.0508], ["O", 0.2364, 0.4716, 0.5267], ["O", 0.9067, 0.3928, 0.0825], ["O", 0.1669, 0.1957, 0.5315], ["O", 0.9107, 0.1808, 0.3506], ["O", 0.482, 0.5216, 0.4024], ["O", 0.0136, 0.5771, 0.8433], ["O", 0.1373, 0.9306, 0.5409], ["Y", 0.4917, 0.0124, 0.8404], ["O", 0.496, 0.616, 0.9132], ["Ca", 0.1169, 0.5219, 0.6804], ["Ca", 0.5337, 0.1321, 0.5648], ["O", 0.9613, 0.4373, 0.333], ["Ca", 0.4791, 0.7495, 0.047], ["O", 0.7622, 0.6383, 0.8834], ["Ca", 0.109, 0.6889, 0.9918], ["O", 0.6403, 0.3378, 0.1658], ["O", 0.1937, 0.3583, 0.7874], ["O", 0.422, 0.2623, 0.4722], ["Y", 0.911, 0.7361, 0.7917], ["O", 0.0826, 0.8201, 0.8201], ["O", 0.8626, 0.9296, 0.4286], ["Y", 0.0099, 0.0475, 0.4706], ["O", 0.29, 0.786, 0.9873], ["O", 0.8428, 0.1513, 0.1301], ["O", 0.9305, 0.3226, 0.8301], ["O", 0.6148, 0.0412, 0.1636], ["Y", 0.2682, 0.3471, 0.1446], ["O", 0.8699, 0.857, 0.9381], ["O", 0.335, 0.9688, 0.2674], ["Ca", 0.2701, 0.9537, 0.0883], ["O", 0.8148, 0.8954, 0.1776], ["O", 0.6058, 0.8334, 0.4233], ["Ca", 0.5204, 0.9761, 0.3195], ["O", 0.6235, 0.1436, 0.9222], ["O", 0.5607, 0.692, 0.6355], ["Y", 0.0146, 0.9851, 0.8905], ["O", 0.4038, 0.1697, 0.7453], ["O", 0.4122, 0.2469, 0.2331], ["Y", 0.0409, 0.1288, 0.1752], ["O", 0.5928, 0.8732, 0.9374]]}, "structure_after_r2scan": {"lattice_angstrom": [[11.434, -0.148, 0.079], [-0.148, 11.655, 0.054], [0.079, 0.054, 11.569]], "sites_fractional": [["Ca", 0.2525, 0.04, 0.6444], ["O", 0.3461, 0.7367, 0.494], ["O", 0.9122, 0.1238, 0.614], ["Y", 0.6319, 0.7387, 0.8066], ["Ca", 0.8344, 0.482, 0.7816], ["Y", 0.11, 0.3544, 0.4187], ["Y", 0.2634, 0.7777, 0.8039], ["Y", 0.5234, 0.1903, 0.087], ["O", 0.7276, 0.4, 0.4067], ["O", 0.9799, 0.3915, 0.5763], ["O", 0.3788, 0.0786, 0.9904], ["Y", 0.5438, 0.3503, 0.3504], ["O", 0.367, 0.9071, 0.7329], ["Y", 0.561, 0.2952, 0.795], ["O", 0.5852, 0.9793, 0.6771], ["Y", 0.9577, 0.8107, 0.2824], ["Y", 0.4773, 0.8581, 0.5718], ["O", 0.2125, 0.5117, 0.0261], ["Ca", 0.6207, 0.6599, 0.3289], ["Y", 0.0317, 0.2414, 0.6992], ["O", 0.0739, 0.9738, 0.2986], ["O", 0.8196, 0.6791, 0.3796], ["Y", 0.8259, 0.3281, 0.2383], ["O", 0.1344, 0.1054, 0.7899], ["Y", 0.3101, 0.1471, 0.3682], ["Ca", 0.3166, 0.3153, 0.6238], ["Y", 0.2273, 0.8623, 0.3993], ["O", 0.41, 0.3334, 0.9737], ["Y", 0.7653, 0.7935, 0.5272], ["Ca", 0.0527, 0.544, 0.2057], ["Ca", 0.6263, 0.5019, 0.0214], ["O", 0.6719, 0.229, 0.6639], ["Y", 0.8634, 0.5195, 0.471], ["O", 0.2044, 0.4555, 0.2782], ["Ca", 0.2845, 0.5906, 0.3749], ["Ca", 0.7931, 0.242, 0.5117], ["O", 0.4528, 0.4303, 0.7149], ["Ca", 0.0588, 0.4091, 0.947], ["O", 0.6174, 0.6564, 0.1411], ["O", 0.7832, 0.8436, 0.7059], ["Ca", 0.7646, 0.0479, 0.7223], ["O", 0.1464, 0.2537, 0.0409], ["O", 0.6942, 0.3857, 0.8881], ["O", 0.859, 0.6267, 0.6285], ["O", 0.8572, 0.0866, 0.8914], ["Y", 0.7747, 0.044, 0.2913], ["Y", 0.2629, 0.1992, 0.8972], ["O", 0.1664, 0.2268, 0.2807], ["O", 0.9776, 0.6977, 0.1295], ["O", 0.1296, 0.715, 0.3287], ["Y", 0.8117, 0.2573, 0.9618], ["Y", 0.7427, 0.9844, 0.0192], ["Y", 0.4252, 0.5727, 0.5904], ["O", 0.6473, 0.1408, 0.3978], ["O", 0.3896, 0.0078, 0.4888], ["Y", 0.3492, 0.493, 0.8762], ["Ca", 0.8004, 0.7234, 0.0665], ["O", 0.288, 0.6105, 0.7361], ["O", 0.0969, 0.0095, 0.0462], ["O", 0.2378, 0.4701, 0.5269], ["O", 0.9073, 0.3919, 0.0818], ["O", 0.1667, 0.196, 0.5312], ["O", 0.9132, 0.1793, 0.3503], ["O", 0.4835, 0.5257, 0.4024], ["O", 0.0152, 0.5772, 0.8421], ["O", 0.1347, 0.9316, 0.5406], ["Y", 0.4888, 0.0127, 0.8419], ["O", 0.4959, 0.6166, 0.9108], ["Ca", 0.1184, 0.5191, 0.6791], ["Ca", 0.5342, 0.133, 0.564], ["O", 0.9608, 0.438, 0.3336], ["Ca", 0.4768, 0.746, 0.045], ["O", 0.7616, 0.6358, 0.8856], ["Ca", 0.1087, 0.6854, 0.9907], ["O", 0.6416, 0.3376, 0.1641], ["O", 0.1952, 0.358, 0.7872], ["O", 0.4236, 0.2612, 0.471], ["Y", 0.9128, 0.7345, 0.7901], ["O", 0.0854, 0.8203, 0.8231], ["O", 0.8634, 0.9259, 0.428], ["Y", 0.0096, 0.047, 0.4699], ["O", 0.2901, 0.7865, 0.9886], ["O", 0.8428, 0.1508, 0.1314], ["O", 0.9311, 0.323, 0.83], ["O", 0.6142, 0.0412, 0.1629], ["Y", 0.2687, 0.35, 0.1448], ["O", 0.8664, 0.8554, 0.9363], ["O", 0.3332, 0.9712, 0.2684], ["Ca", 0.2675, 0.9499, 0.0914], ["O", 0.8149, 0.8941, 0.1778], ["O", 0.6061, 0.8391, 0.4217], ["Ca", 0.5183, 0.9789, 0.3205], ["O", 0.6227, 0.1434, 0.9218], ["O", 0.5651, 0.6988, 0.6343], ["Y", 0.0137, 0.9828, 0.8907], ["O", 0.4028, 0.1688, 0.7455], ["O", 0.4112, 0.2496, 0.2324], ["Y", 0.0418, 0.1304, 0.1735], ["O", 0.5893, 0.8737, 0.9355]]}, "run_times": ["r²SCAN and HSE06 on the channel's crystal in our DFT code (4 atoms): 11 s on 16 vCPUs (Intel Xeon).", "melt, quench and vibrations of the glass with PET-MAD, 6 runs (99 atoms): 1,922 to 2,424 s each on 4 vCPUs (AMD EPYC).", "r²SCAN relaxation of the glass in our DFT code, 6 runs (99 atoms): 143 to 501 s each on 16 vCPUs (AMD EPYC).", "levels of the glass in our DFT code, once with HSE06 and twice with dielectric-dependent PBE0, 6 runs (99 atoms): 235 to 423 s each on 16 vCPUs (AMD EPYC, Intel Xeon).", "melt and quench of the insulator on the channel with PET-MAD, 10 runs (285 atoms): 767 to 13,696 s each on 16 vCPUs (AMD EPYC, Intel Xeon).", "r²SCAN relaxation of the stack in our DFT code, 10 runs (375 atoms): 377 to 1,070 s each on 16 vCPUs (AMD EPYC, Intel Xeon)."]}